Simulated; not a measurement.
{"material": "amorphous Si₁O₁.₄₅N₀.₃₆ on monolayer WSe₂", "family": "amorphous insulators on monolayer channels", "design": {"channel": "WSe2", "host": "Si", "guest": null, "share": 0.5, "nitrogen": 0.2}, "what": "one periodic stack of amorphous Si₁O₁.₄₅N₀.₃₆ and monolayer WSe₂, with two interfaces", "formula": "W12H8N18O77Se24Si50", "method": "A stack is periodic, with one perfect trigonal prismatic sheet of 12 formula units between the two faces of a film of the insulator. The film was melted and quenched alone by the learned potential PET-MAD, with every mass set to 25 u, and four hydrogens on each face, which extra anions balance (two H₂O in an oxide). Restraints kept it within 21 Å, the anions apart, and each hydrogen on an anion near its face. That potential, with D3's dispersion, laid the sheet on the film and set the stack's height. Then r²SCAN+rVV10 relaxed its atoms for up to about eight steps at Γ, and r²SCAN at one other k-point lined up the sheet and the film's middle by the potentials at their atoms. The insulator's edges are medians over 6 cells of the glass alone, which PET-MAD quenched and r²SCAN relaxed. They are from PBE0 with 1/ε∞ of exact exchange, in one snapshot of PET-MAD's zero-point and 300 K vibrations. The sheet is cut from the 2H crystal, as r²SCAN+rVV10 relaxes that. Its edges are the free sheet's in HSE06, each moved as spin–orbit coupling moves r²SCAN's. The code is our DFT code, but for the crystal, the spin–orbit shifts and the glass's ε∞, which are VASP's.", "check_against_measurements": {"summary": "This method failed its check, against 20 barriers for holes by photoemission on MoS₂ and WS₂ of one or more layers. A change of insulator was 1.31 eV off (root mean square), where 0.5 was allowed and predicting no change gives 1.28. The values were 1.0 eV off, and the worst, one each of TiO₂ and ZnO, 2.5 eV. Three changes of channel on silica were 0.95 eV off, against 0.57. Six conduction edges by internal photoemission were from 0.4 eV too low to 1.4 eV too high. These figures are from before hydrogen was tethered to the anions in the melt. The channel's gap, which the barrier for electrons subtracts, is unchecked, as are the density, the permittivity and the bonds.", "properties": {}}, "caveats": ["The barriers rest on the dipoles of the film's faces, which the potential and the assumed amount of hydrogen set, and the standard errors leave that out. The potential feels no long-range field, and nothing keeps a film unpolarised. So a stack's barriers are for the film's middle, between faces whose own can differ by 2 eV. An insulator that is grown on a sheet may meet it quite differently, and its screening of the sheet's gap isn't included.", "A stack has a gap if r²SCAN gives it over 0.3 eV at its one k-point. The others are averaged in, and the mean is unsound if they are the majority.", "By our own rule, a cell is partly crystallised if its cations' strongest Bragg peak is over half a perfect crystal's. Glassy ones have 0.15 to 0.4 of it, and some lie between.", "The hybrid's gaps of these glasses can miss those of real films by about 2 eV either way. Silica's is 9.9 eV against a measured 8.9 (Afanas'ev and Stesmans, 2000).", "The quick quench leaves defects in some films, such as molecules of water, or silicon with under four anions."], "against_photoemission": "This very pair wasn't compared. In the check's SiO₂ on multilayer WSe₂, the insulator's conduction edge over the channel's valence edge is 0.41 eV below one group's measured value. Nitrogen moves the valence edge, and this design may miss by another amount.", "this_stack": {"electron_barrier_ev": 2.923, "hole_barrier_ev": 2.715, "r2scan_gap_at_one_k_point_ev": 1.5}, "mean_of_all_stacks": {"electron_barrier_ev": 2.027, "hole_barrier_ev": 3.606, "percent_with_a_gap": 75.0}, "partly_crystallised": false, "strongest_bragg_peak_of_the_cations": 0.201, "closest_pair_across_without_hydrogen": {"atoms": "Se–O", "angstrom": 3.16}, "hydrogens_on_no_anion": 0, "oxygens_with_two_or_more_hydrogens": 0, "silicons_with_under_four_anions": 3, "quench_ps": 13.8, "structure_from_learned_potential": {"lattice_angstrom": [[11.424, 0.0, 0.0], [-5.712, 9.894, 0.0], [0.0, 0.0, 27.964]], "sites_fractional": [["W", 0.1731, 0.6718, 0.0636], ["Se", 0.8404, 0.3369, 0.0051], ["Se", 0.8408, 0.3385, 0.1224], ["W", 0.3389, 0.0034, 0.0641], ["Se", 0.0069, 0.6715, 0.0039], ["Se", 0.0067, 0.6713, 0.1234], ["W", 0.1726, 0.1703, 0.0638], ["Se", 0.8402, 0.8385, 0.0043], ["Se", 0.8401, 0.8379, 0.1234], ["W", 0.3407, 0.5058, 0.0636], ["Se", 0.0067, 0.1706, 0.0043], ["Se", 0.0068, 0.1712, 0.1235], ["W", 0.5069, 0.8385, 0.064], ["Se", 0.1739, 0.5048, 0.0041], ["Se", 0.1734, 0.5052, 0.1229], ["W", 0.5081, 0.3396, 0.0637], ["Se", 0.1733, 0.0042, 0.0043], ["Se", 0.1726, 0.0042, 0.1234], ["W", 0.6736, 0.6717, 0.0638], ["Se", 0.34, 0.338, 0.0044], ["Se", 0.341, 0.3381, 0.1222], ["W", 0.8395, 0.0046, 0.064], ["Se", 0.5072, 0.6724, 0.0043], ["Se", 0.5067, 0.6714, 0.1233], ["W", 0.673, 0.1699, 0.064], ["Se", 0.3404, 0.8382, 0.0044], ["Se", 0.3395, 0.8374, 0.1235], ["W", 0.8405, 0.506, 0.0637], ["Se", 0.5061, 0.1713, 0.0054], ["Se", 0.5067, 0.172, 0.1229], ["W", 0.0066, 0.8375, 0.0638], ["Se", 0.6739, 0.5053, 0.0041], ["Se", 0.6743, 0.5055, 0.1233], ["W", 0.0079, 0.3376, 0.0638], ["Se", 0.673, 0.0043, 0.0043], ["Se", 0.6732, 0.0044, 0.1237], ["O", 0.8985, 0.8123, 0.502], ["Si", 0.5794, 0.9917, 0.7018], ["Si", 0.1188, 0.1866, 0.6983], ["Si", 0.0118, 0.2889, 0.5042], ["O", 0.4087, 0.9008, 0.4787], ["O", 0.7225, 0.4722, 0.2983], ["O", 0.5845, 0.0599, 0.6516], ["O", 0.7477, 0.3632, 0.5585], ["Si", 0.7637, 0.94, 0.2758], ["O", 0.5867, 0.3613, 0.4381], ["Si", 0.6468, 0.52, 0.6747], ["Si", 0.5349, 0.7581, 0.8622], ["O", 0.6819, 0.7297, 0.764], ["O", 0.3572, 0.3478, 0.8766], ["Si", 0.0136, 0.3793, 0.333], ["O", 0.2647, 0.7245, 0.6714], ["O", 0.3206, 0.4208, 0.3106], ["O", 0.088, 0.815, 0.6574], ["N", 0.8828, 0.3171, 0.4893], ["O", 0.8096, 0.5201, 0.483], ["O", 0.2531, 0.2961, 0.7274], ["N", 0.5485, 0.0665, 0.2369], ["Si", 0.7447, 0.0176, 0.8392], ["Si", 0.4197, 0.5118, 0.3537], ["O", 0.5178, 0.2185, 0.6074], ["Si", 0.2772, 0.6387, 0.6251], ["Si", 0.1431, 0.6857, 0.5331], ["Si", 0.8498, 0.4577, 0.2795], ["Si", 0.0602, 0.8287, 0.3734], ["O", 0.8729, 0.9171, 0.5899], ["N", 0.7884, 0.3876, 0.8937], ["O", 0.3402, 0.471, 0.4044], ["O", 0.6197, 0.4594, 0.8575], ["O", 0.3099, 0.7318, 0.4047], ["O", 0.4981, 0.4082, 0.6947], ["Si", 0.7766, 0.1111, 0.3524], ["Si", 0.8482, 0.0702, 0.7393], ["Si", 0.3601, 0.75, 0.4611], ["Si", 0.6987, 0.2147, 0.8673], ["O", 0.3304, 0.9745, 0.6341], ["N", 0.6672, 0.127, 0.3129], ["O", 0.5054, 0.1547, 0.4927], ["O", 0.1058, 0.0383, 0.7015], ["O", 0.3569, 0.6289, 0.2573], ["N", 0.3328, 0.9308, 0.8262], ["Si", 0.3652, 0.0648, 0.3709], ["O", 0.4573, 0.0007, 0.3895], ["O", 0.9946, 0.75, 0.3205], ["Si", 0.4846, 0.471, 0.8495], ["N", 0.3373, 0.2658, 0.4866], ["O", 0.9209, 0.4488, 0.3291], ["O", 0.7214, 0.0911, 0.7282], ["O", 0.484, 0.7366, 0.8063], ["O", 0.5389, 0.3985, 0.5457], ["N", 0.8082, 0.3226, 0.2419], ["N", 0.4248, 0.5895, 0.7181], ["Si", 0.4679, 0.9612, 0.8573], ["O", 0.6414, 0.6092, 0.4555], ["Si", 0.7755, 0.7888, 0.7151], ["O", 0.8296, 0.9451, 0.7069], ["O", 0.6625, 0.7639, 0.5286], ["O", 0.6101, 0.8186, 0.2631], ["O", 0.5105, 0.6102, 0.8774], ["O", 0.7511, 0.7081, 0.3284], ["O", 0.882, 0.8989, 0.2694], ["O", 0.4915, 0.9994, 0.5639], ["O", 0.8453, 0.0376, 0.7961], ["Si", 0.2145, 0.1542, 0.447], ["Si", 0.7451, 0.4453, 0.8373], ["O", 0.232, 0.9003, 0.3609], ["O", 0.0008, 0.5471, 0.5392], ["O", 0.1501, 0.3852, 0.4739], ["N", 0.7598, 0.1291, 0.4085], ["Si", 0.7988, 0.1511, 0.4641], ["O", 0.2979, 0.3454, 0.5777], ["Si", 0.8206, 0.8445, 0.5424], ["N", 0.6667, 0.6816, 0.6716], ["O", 0.2295, 0.3787, 0.2204], ["O", 0.2334, 0.6554, 0.4949], ["O", 0.1893, 0.4768, 0.6245], ["O", 0.7639, 0.9673, 0.3326], ["Si", 0.7075, 0.5154, 0.4429], ["O", 0.0976, 0.4169, 0.3827], ["Si", 0.4819, 0.0645, 0.613], ["Si", 0.7174, 0.1552, 0.2539], ["O", 0.12, 0.2277, 0.6436], ["O", 0.6042, 0.0107, 0.8221], ["Si", 0.6215, 0.3619, 0.5834], ["O", 0.1236, 0.8123, 0.5193], ["O", 0.4356, 0.6726, 0.6237], ["O", 0.6719, 0.0545, 0.4993], ["N", 0.0391, 0.7732, 0.4273], ["O", 0.4132, 0.1054, 0.316], ["O", 0.9505, 0.5838, 0.2454], ["O", 0.9956, 0.1914, 0.7258], ["O", 0.6967, 0.8742, 0.8664], ["Si", 0.0451, 0.8496, 0.4776], ["N", 0.2208, 0.7214, 0.588], ["Si", 0.0764, 0.8855, 0.7062], ["Si", 0.2209, 0.815, 0.6363], ["N", 0.5457, 0.107, 0.8917], ["O", 0.9285, 0.1326, 0.4848], ["Si", 0.5158, 0.6466, 0.7702], ["Si", 0.8503, 0.6215, 0.7549], ["Si", 0.3989, 0.4286, 0.7314], ["Si", 0.9034, 0.8289, 0.317], ["Si", 0.5229, 0.0279, 0.5075], ["Si", 0.8586, 0.4351, 0.5156], ["N", 0.8622, 0.5757, 0.8077], ["N", 0.3404, 0.147, 0.4139], ["Si", 0.5204, 0.6965, 0.6725], ["Si", 0.3933, 0.3816, 0.5312], ["O", 0.1893, 0.8899, 0.7434], ["O", 0.6953, 0.2908, 0.8176], ["O", 0.7498, 0.5179, 0.7156], ["O", 0.4536, 0.8263, 0.8864], ["Si", 0.4683, 0.7467, 0.2922], ["Si", 0.1638, 0.3357, 0.6007], ["O", 0.5659, 0.845, 0.6944], ["Si", 0.5586, 0.6571, 0.4893], ["O", 0.1126, 0.4417, 0.2868], ["Si", 0.181, 0.3737, 0.4179], ["O", 0.4888, 0.7281, 0.4603], ["O", 0.5415, 0.481, 0.354], ["Si", 0.5026, 0.0365, 0.2955], ["O", 0.117, 0.0151, 0.4731], ["Si", 0.3559, 0.8509, 0.3671], ["O", 0.7941, 0.068, 0.2411], ["O", 0.6788, 0.4763, 0.6249], ["Si", 0.3279, 0.9293, 0.7693], ["N", 0.4611, 0.4829, 0.7896], ["O", 0.8063, 0.1587, 0.8707], ["Si", 0.7005, 0.5518, 0.3419], ["Si", 0.2559, 0.4681, 0.2683], ["O", 0.776, 0.5519, 0.3907], ["O", 0.9261, 0.2187, 0.3287], ["O", 0.0514, 0.2954, 0.56], ["Si", 0.4558, 0.2358, 0.4594], ["N", 0.9176, 0.7766, 0.7298], ["O", 0.4719, 0.6691, 0.3407], ["O", 0.1454, 0.2172, 0.4131], ["O", 0.4319, 0.5324, 0.5154], ["O", 0.4502, 0.9731, 0.733], ["O", 0.0006, 0.9326, 0.3595], ["N", 0.4188, 0.8603, 0.3113], ["H", 0.8723, 0.3532, 0.2137], ["H", 0.0017, 0.6653, 0.2641], ["H", 0.4983, 0.0598, 0.2066], ["H", 0.3068, 0.385, 0.2042], ["H", 0.5059, 0.129, 0.9202], ["H", 0.3284, 0.2575, 0.8658], ["H", 0.8877, 0.4188, 0.9], ["H", 0.7523, 0.407, 0.9243]]}, "structure_after_r2scan": {"lattice_angstrom": [[11.424, 0.0, 0.0], [-5.712, 9.894, 0.0], [0.0, 0.0, 27.964]], "sites_fractional": [["W", 0.2323, 0.7646, 0.0638], ["Se", 0.9028, 0.4345, 0.0049], ["Se", 0.9013, 0.4334, 0.123], ["W", 0.4002, 0.1, 0.0635], ["Se", 0.067, 0.7665, 0.0039], ["Se", 0.067, 0.7665, 0.1239], ["W", 0.2341, 0.2667, 0.0637], ["Se", 0.9008, 0.933, 0.0039], ["Se", 0.9004, 0.9334, 0.1233], ["W", 0.4011, 0.6004, 0.0637], ["Se", 0.0679, 0.2664, 0.0037], ["Se", 0.0663, 0.2652, 0.1234], ["W", 0.5677, 0.9332, 0.0633], ["Se", 0.2344, 0.5995, 0.0038], ["Se", 0.2342, 0.5992, 0.1239], ["W", 0.5681, 0.4342, 0.0635], ["Se", 0.2337, 0.1, 0.0039], ["Se", 0.2343, 0.1001, 0.1235], ["W", 0.7339, 0.7663, 0.0636], ["Se", 0.4008, 0.4337, 0.0039], ["Se", 0.402, 0.4339, 0.1232], ["W", 0.9005, 0.1, 0.0633], ["Se", 0.5675, 0.7664, 0.0037], ["Se", 0.5678, 0.7672, 0.1235], ["W", 0.7339, 0.266, 0.0635], ["Se", 0.3991, 0.9316, 0.0042], ["Se", 0.3997, 0.9321, 0.1226], ["W", 0.9007, 0.6011, 0.0639], ["Se", 0.5672, 0.2671, 0.004], ["Se", 0.5677, 0.2669, 0.1233], ["W", 0.0675, 0.9331, 0.0637], ["Se", 0.7345, 0.6003, 0.0037], ["Se", 0.7339, 0.6002, 0.1237], ["W", 0.069, 0.4329, 0.0638], ["Se", 0.7339, 0.0997, 0.0035], ["Se", 0.734, 0.1, 0.1232], ["O", 0.8849, 0.7883, 0.5009], ["Si", 0.5627, 0.9689, 0.7023], ["Si", 0.1029, 0.1642, 0.6978], ["Si", 0.999, 0.2686, 0.5035], ["O", 0.3963, 0.8805, 0.4783], ["O", 0.7125, 0.4536, 0.2974], ["O", 0.567, 0.0343, 0.6517], ["O", 0.7355, 0.3432, 0.5587], ["Si", 0.7512, 0.9196, 0.2758], ["O", 0.5724, 0.3397, 0.4378], ["Si", 0.6298, 0.4973, 0.6749], ["Si", 0.5207, 0.7355, 0.8626], ["O", 0.6676, 0.7046, 0.7641], ["O", 0.3384, 0.3269, 0.8776], ["Si", 0.0026, 0.3595, 0.332], ["O", 0.2482, 0.7026, 0.6713], ["O", 0.3083, 0.3988, 0.3107], ["O", 0.0721, 0.7923, 0.6574], ["N", 0.8697, 0.2964, 0.4888], ["O", 0.7943, 0.4983, 0.4832], ["O", 0.2366, 0.2727, 0.7274], ["N", 0.5366, 0.0499, 0.2368], ["Si", 0.7295, 0.9952, 0.8394], ["Si", 0.4082, 0.491, 0.3535], ["O", 0.5052, 0.1966, 0.6076], ["Si", 0.2614, 0.6172, 0.6249], ["Si", 0.1299, 0.6653, 0.5323], ["Si", 0.8396, 0.4386, 0.2783], ["Si", 0.0477, 0.8066, 0.3732], ["O", 0.8606, 0.881, 0.5911], ["N", 0.7692, 0.3614, 0.8942], ["O", 0.3292, 0.4507, 0.4044], ["O", 0.599, 0.4297, 0.8577], ["O", 0.2981, 0.7116, 0.4044], ["O", 0.4804, 0.3854, 0.6945], ["Si", 0.7642, 0.0918, 0.3523], ["Si", 0.8318, 0.0472, 0.7391], ["Si", 0.3479, 0.7298, 0.4607], ["Si", 0.6809, 0.1893, 0.8672], ["O", 0.3145, 0.9529, 0.6337], ["N", 0.6557, 0.1086, 0.3126], ["O", 0.4938, 0.1348, 0.493], ["O", 0.0897, 0.0158, 0.7015], ["O", 0.3438, 0.6082, 0.2573], ["N", 0.3164, 0.905, 0.8265], ["Si", 0.3524, 0.0439, 0.3705], ["O", 0.4446, 0.9801, 0.3892], ["O", 0.9804, 0.7278, 0.3205], ["Si", 0.467, 0.4467, 0.85], ["N", 0.3232, 0.2426, 0.4869], ["O", 0.9112, 0.4304, 0.3278], ["O", 0.7054, 0.0691, 0.7283], ["O", 0.4718, 0.7156, 0.8064], ["O", 0.5253, 0.3772, 0.5461], ["N", 0.7984, 0.3029, 0.2409], ["N", 0.4091, 0.567, 0.7186], ["Si", 0.4513, 0.9367, 0.8581], ["O", 0.6279, 0.5878, 0.4547], ["Si", 0.7592, 0.7653, 0.7146], ["O", 0.8124, 0.9216, 0.7068], ["O", 0.6495, 0.7398, 0.5288], ["O", 0.5981, 0.7976, 0.2629], ["O", 0.4966, 0.5877, 0.8774], ["O", 0.7382, 0.6876, 0.3291], ["O", 0.8697, 0.8781, 0.2698], ["O", 0.477, 0.9769, 0.5637], ["O", 0.8286, 0.0145, 0.7958], ["Si", 0.2008, 0.1325, 0.4466], ["Si", 0.7268, 0.4198, 0.8377], ["O", 0.2195, 0.8793, 0.3603], ["O", 0.9879, 0.5264, 0.5385], ["O", 0.1381, 0.3644, 0.4735], ["N", 0.7449, 0.1072, 0.4084], ["Si", 0.7855, 0.1296, 0.4638], ["O", 0.2848, 0.3256, 0.5779], ["Si", 0.8075, 0.8156, 0.5426], ["N", 0.6492, 0.6585, 0.6716], ["O", 0.2332, 0.3618, 0.2198], ["O", 0.2217, 0.6351, 0.4947], ["O", 0.1751, 0.4551, 0.625], ["O", 0.7508, 0.9475, 0.3326], ["Si", 0.6939, 0.4938, 0.4424], ["O", 0.0871, 0.3973, 0.3818], ["Si", 0.4666, 0.0417, 0.6126], ["Si", 0.7057, 0.1354, 0.2534], ["O", 0.1046, 0.2058, 0.6432], ["O", 0.5886, 0.9892, 0.8229], ["Si", 0.6084, 0.3403, 0.5835], ["O", 0.111, 0.7921, 0.5187], ["O", 0.4202, 0.6523, 0.624], ["O", 0.6598, 0.0336, 0.4998], ["N", 0.0267, 0.7489, 0.4268], ["O", 0.4005, 0.0855, 0.3157], ["O", 0.9401, 0.5647, 0.2439], ["O", 0.9792, 0.1683, 0.7253], ["O", 0.682, 0.8522, 0.8666], ["Si", 0.0319, 0.8273, 0.4764], ["N", 0.2056, 0.6996, 0.5877], ["Si", 0.0603, 0.8627, 0.7062], ["Si", 0.2049, 0.7932, 0.6358], ["N", 0.528, 0.0832, 0.8921], ["O", 0.9164, 0.1128, 0.484], ["Si", 0.501, 0.6236, 0.7705], ["Si", 0.8313, 0.5995, 0.7561], ["Si", 0.382, 0.4062, 0.7317], ["Si", 0.8903, 0.8082, 0.3176], ["Si", 0.5105, 0.0071, 0.5073], ["Si", 0.8454, 0.4141, 0.5152], ["N", 0.844, 0.5515, 0.8086], ["N", 0.3273, 0.1253, 0.4139], ["Si", 0.5039, 0.6745, 0.6729], ["Si", 0.3798, 0.36, 0.5311], ["O", 0.174, 0.868, 0.7432], ["O", 0.6791, 0.2663, 0.8174], ["O", 0.7308, 0.496, 0.7168], ["O", 0.438, 0.8023, 0.8866], ["Si", 0.4562, 0.7258, 0.2919], ["Si", 0.1497, 0.3147, 0.6004], ["O", 0.5477, 0.8214, 0.6963], ["Si", 0.5457, 0.6355, 0.4889], ["O", 0.1016, 0.4196, 0.2857], ["Si", 0.1692, 0.3534, 0.4173], ["O", 0.4764, 0.7077, 0.4603], ["O", 0.5294, 0.4591, 0.3535], ["Si", 0.4909, 0.0172, 0.2952], ["O", 0.1019, 0.9926, 0.4719], ["Si", 0.3445, 0.8304, 0.3667], ["O", 0.7819, 0.0474, 0.241], ["O", 0.6645, 0.4528, 0.6257], ["Si", 0.3115, 0.9063, 0.7696], ["N", 0.4439, 0.4598, 0.79], ["O", 0.7909, 0.1362, 0.8705], ["Si", 0.6887, 0.5308, 0.3415], ["Si", 0.2464, 0.4473, 0.2679], ["O", 0.7633, 0.5291, 0.3904], ["O", 0.9137, 0.1989, 0.3285], ["O", 0.0381, 0.2756, 0.5596], ["Si", 0.4424, 0.2139, 0.4594], ["N", 0.9018, 0.7541, 0.7297], ["O", 0.4602, 0.6481, 0.3404], ["O", 0.1331, 0.1967, 0.4125], ["O", 0.4189, 0.5107, 0.5151], ["O", 0.4349, 0.9534, 0.7336], ["O", 0.989, 0.9118, 0.3598], ["N", 0.4075, 0.8401, 0.3109], ["H", 0.8632, 0.3331, 0.2129], ["H", 0.9895, 0.6467, 0.2625], ["H", 0.4855, 0.0277, 0.2058], ["H", 0.2589, 0.2938, 0.2238], ["H", 0.4867, 0.1073, 0.9196], ["H", 0.3071, 0.2346, 0.869], ["H", 0.8685, 0.3947, 0.9012], ["H", 0.7297, 0.3772, 0.9246]]}, "definitions": "The barrier for holes is the channel's valence edge less the insulator's, and that for electrons is the insulator's conduction edge less the channel's. By our own rule, the glass's valence edge passes over one filled level for every 20 anions, which in oxides usually puts it 0.2 to 0.7 eV under the highest, and with nitrogen can put it further. Its conduction edge passes over up to as many empty levels that are spread over fewer than ten atoms.", "run_times": ["r²SCAN and HSE06 on the channel in our DFT code, 2 runs (3 to 12 atoms): 24 to 45 s each on 16 vCPUs (AMD EPYC, Intel Xeon).", "melt, quench and vibrations of the glass with PET-MAD, 6 runs (121 atoms): 1,526 to 1,768 s each on 4 vCPUs (Intel Xeon).", "r²SCAN relaxation of the glass in our DFT code, 6 runs (121 atoms): 119 to 493 s each on 16 vCPUs (AMD EPYC, Intel Xeon).", "levels of the glass in our DFT code, once with HSE06 and twice with dielectric-dependent PBE0, 6 runs (121 atoms): 172 to 542 s each on 16 vCPUs (AMD EPYC, Intel Xeon).", "melt and quench of the film with PET-MAD, 16 runs (153 atoms): 1,335 to 2,993 s each on 4 vCPUs (AMD EPYC, Intel Xeon).", "relaxation of the sheet on the film with PET-MAD and D3, 16 runs (189 atoms): 629 to 1,672 s each on 4 vCPUs (AMD EPYC).", "r²SCAN+rVV10 relaxation of the stack in our DFT code, 16 runs (189 atoms): 89 to 217 s each on 16 vCPUs (AMD EPYC, Intel Xeon)."]}